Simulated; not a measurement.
{"formula": "C17H17N3O", "space_group": "P2_1", "property": "Bader charges", "method": {"name": "r²SCAN+rVV10, with Bader's analysis of the density", "program": "our DFT code", "known_error": "In our tests on over 100 crystals, our DFT code's and VASP's mean charges of an element differed by 0.01 e in the median, and by about 0.3 e at most, in perchlorates, where our DFT code's match a calculation with all the electrons."}, "notes": ["Sites are numbered by element in the order of the structure's list, and are given only where an element's atoms differ by 0.05 e or more.", "A Bader charge is not an oxidation state: in a salt it's usually smaller, and in an alloy it also counts how the atoms share the space.", "Our own script averages the atoms' charges, and gives any maximum of the density on a bond between two like atoms of a non-metal or metalloid to those atoms.", "The remaining notes are on the crystal's structure and ground state.", "In a crystal of molecules, the gap in r²SCAN+rVV10 was typically 35 to 45% narrower than by G₀W₀ in our tests."], "structure": {"cell": {"a": 8.699, "b": 8.017, "c": 9.721, "beta": 97.24}, "sites": [["C", "2a", -0.0026, 0, 0.4013], ["C", "2a", 0.0058, 0.8124, 0.2062], ["C", "2a", 0.0717, 0.9409, 0.2917], ["C", "2a", 0.1071, 0.6518, 0.012], ["C", "2a", 0.1367, 0.2415, 0.776], ["C", "2a", 0.1412, 0.4273, 0.5762], ["C", "2a", 0.1536, 0.8069, 0.7979], ["C", "2a", 0.2069, 0.6921, 0.9005], ["C", "2a", 0.2102, 0.3004, 0.6671], ["C", "2a", 0.2185, 0.4779, 0.4534], ["C", "2a", 0.2413, 0.8419, 0.6919], ["C", "2a", 0.309, 0.4854, 0.1251], ["C", "2a", 0.3476, 0.6099, 0.897], ["C", "2a", 0.3653, 0.2318, 0.6446], ["C", "2a", 0.3835, 0.7633, 0.6892], ["C", "2a", 0.4009, 0.4793, 1.0031], ["C", "2a", 0.4357, 0.6477, 0.7905], ["H", "2a", 0.0142, 0.1396, 0.0327], ["H", "2a", 0.0468, 0.1008, 0.4672], ["H", "2a", 0.0426, 0.8676, 0.8016], ["H", "2a", 0.1561, 0.58, 0.3971], ["H", "2a", 0.1888, 0.1441, 0.8438], ["H", "2a", 0.1985, 0.9292, 0.6114], ["H", "2a", 0.2215, 0.3727, 0.382], ["H", "2a", 0.3384, 0.5172, 0.4832], ["H", "2a", 0.3218, 0.3706, 0.1851], ["H", "2a", 0.3454, 0.5904, 0.1939], ["H", "2a", 0.3622, 0.1746, 0.5419], ["H", "2a", 0.3883, 0.3561, 0.954], ["H", "2a", 0.4034, 0.1372, 0.7219], ["H", "2a", 0.4529, 0.3306, 0.6512], ["H", "2a", 0.4532, 0.7918, 0.6071], ["H", "2a", 0.4538, 0.0861, 0.2122], ["H", "2a", 0.4752, 0.9928, 0.9613], ["O", "2a", 0.1459, 0.4996, 0.0793], ["N", "2a", 0.1097, 0.7871, 0.1142], ["N", "2a", 0.2095, 0.9859, 0.2473], ["N", "2a", 0.2318, 0.8927, 0.1423]], "relaxed_in": "r²SCAN+rVV10", "starting_structure": "a measured one from the Crystallography Open Database"}, "values": {"mean_charges_e": {"C": 0.11, "H": 0.05, "O": -1.11, "N": -0.52}, "charges_of_unlike_sites_e": {"C1": -0.01, "C2": 0.38, "C3": 0.43, "C4": 0.88, "C5": 0.01, "C6": 0.0, "C7": -0.04, "C8": -0.03, "C9": -0.01, "C10": -0.01, "C11": -0.04, "C12": 0.47, "C13": -0.01, "C14": -0.02, "C15": -0.05, "C16": 0.02, "C17": -0.05, "H1": 0.08, "H2": 0.07, "H3": 0.08, "H4": 0.03, "H5": 0.07, "H6": 0.05, "H7": 0.02, "H8": 0.02, "H9": 0.05, "H10": 0.02, "H11": 0.02, "H12": 0.03, "H13": 0.02, "H14": 0.04, "H15": 0.03, "H16": 0.09, "H17": 0.04, "N1": -0.85, "N2": -0.62, "N3": -0.1}, "mean_basin_volumes_Å3": {"C": 9.4, "H": 6.8, "O": 13.5, "N": 13.6}}, "ground_state": {"method": "r²SCAN+rVV10", "program": "our DFT code", "energy_above_hull_meV_per_atom": 202, "magnetic_order": "none"}, "run_times": {"this_property": ["Our DFT code, r²SCAN+rVV10 single point with Bader charges (76 atoms, 60 k-points): 38 s on 16 vCPUs (AMD EPYC)."]}}